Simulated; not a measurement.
{"formula": "Ac2O2Te", "space_group": "I4/mmm", "property": "effective masses", "method": {"name": "r²SCAN without spin–orbit coupling or phonons, as the bare bands' conductivity masses, averaged over each edge's carriers at 300 K", "program": "The DFT code and BoltzTraP2 26.3.1", "known_error": "In our tests against HSE06 with spin–orbit coupling, r²SCAN's mean masses were 8% off for the electrons of 12 semiconductors and 13% off for the holes of nine, which were mostly too light."}, "notes": ["A carrier's mass is the harmonic mean over directions.", "The distance to the next band is the least at one k-point, among the states within 0.1 eV of the edge.", "Spin–orbit coupling on its heavy atoms can change the masses markedly.", "Coordinates of k are in the reciprocal axes of the conventional cell.", "The remaining notes are on the crystal's structure and ground state.", "The gap in r²SCAN is typically 20 to 30% too narrow, by our tests.", "With spin–orbit coupling a gap in r²SCAN is usually too narrow, so it needn't be nearer the real one than the gap without."], "caution": "Some of these results are doubtful; see the notes after them.", "structure": {"cell": {"a": 4.258, "c": 13.64}, "sites": [["Ac", "4e", 0, 0, 0.3426], ["O", "4d", 0, 0.5, 0.25], ["Te", "2a", 0, 0, 0]], "relaxed_in": "r²SCAN", "starting_structure": "a calculated one from the Alexandria database"}, "values": {"electron_mass_mₑ": 0.45, "electron_masses_by_direction_mₑ": {"in the ab plane": 0.34, "along c": 1.2}, "electron_density_of_states_mass_mₑ": 0.48, "effective_density_of_conduction_states_at_300_K_per_cm3": 8.5e+18, "conduction_bottom_at": "zone-boundary point k = (0, 0, 1)", "distance_to_the_next_conduction_band_eV": 0.44, "hole_mass_mₑ": 0.63, "hole_masses_by_direction_mₑ": {"in the ab plane": 0.45, "along c": 3.0}, "hole_density_of_states_mass_mₑ": 4.1, "effective_density_of_valence_states_at_300_K_per_cm3": 2.1e+20, "valence_top_at": "near k = (0.21, 0, 0)", "distance_to_the_next_valence_band_eV": 0.0}, "ground_state": {"method": "r²SCAN", "program": "dft", "energy_above_hull_meV_per_atom": 0, "magnetic_order": "none"}, "notes_on_the_results": {"notes": ["HSE06 puts the valence top near k = (0.33, 0, 0), so the holes' masses may differ from these.", "With spin–orbit coupling the valence top is at Γ, so the holes' masses may differ from these."]}, "run_times": {"this_property": ["r²SCAN single point with band energies, 7 runs (5 atoms, 72 k-points): from 4 s (bands at 1 k-point) to 22 s (bands at 320 k-points) on 4 vCPUs, summing to 1.8 min.", "BoltzTraP2, band interpolation and Boltzmann transport (5 atoms, 4 bands, 719 irreducible k-points): 23 s on 4 vCPUs (Intel Xeon).", "Together these used 8.7 vCPU-minutes."]}}